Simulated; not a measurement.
{"title": "The resistivity that dilute N adds to TiSi", "method": "Plane-wave PAW DFT in our DFT code, at 570 eV with a Fermi–Dirac smearing of 0.1 eV. In a small cell of 64 sites, r²SCAN relaxed each defect from one or more shaken starts with no symmetry, and the lowest end was searched for lower electronic and magnetic states in each functional but LAK, which is run without spin, and only where r²SCAN finds no moment. A moment that gains under 0.01 eV is dropped. That form, and up to two within 0.2 eV of it, were then relaxed with their symmetry held in a large cell of 192 sites at the crystal's own lattice, which chose between them. The resistivity is that of a lone defect in the infinite metal, to all orders in the large cell's self-consistent potential (on 3×3×3 k-points), and is averaged over its equivalent sites and orientations. One at.% is one defect for each 100 of the crystal's atoms. PBEsol, RPBE and LAK take the same structure, scaled to their own volume of the crystal. It's the cold, dilute limit, with no phonons, clusters or Kondo effect, and with no spin–orbit coupling unless that is named.", "our tests": "In our r²SCAN tests on about ten symmetric defects in six good metals, a denser mesh or a smearing of 0.04 eV changed the resistivity by at most 2%, and a cell of half the size by at most 4% (or 5% for one very weak scatterer). On 28 impurities' places, about twice as many fresh starts of the same kinds found nothing lower by more than about 0.01 eV, but other kinds of start often did. The functionals' spread is no bound on the error. Every guest between the sites also had a separate search, which began with it in a host atom's place. That found a lower form for about one in twelve, all in compounds, and their records give that form or tell of it. About half of all the guests between the sites also had a wider search in VASP, which led to a form lower than ours for about 4% of them, so some of the rest probably have one too. Where H, B, C, N, O, F, P, S, Cl or Ar stands for a host atom, it was also searched from farther off that site. That found a lower form or pair at about one site in five, as their records say. Other guests had that search only in a few roomy hosts. About 600 of the searched sites also had a wider search in VASP, which led to a still lower form or pair at about 4% of them, so some of the rest probably have one too.", "lab check": "This method passed its lab check on elemental metals. The main method differed from the measured residual resistivities of 67 solutes and vacancies, in 12 elemental metals, by 30% on average, where our limit for passing is 35%. The 6 vacancies were off by a factor of 1.6 on average (5 too high), and the 12 solutes in cobalt by a factor of 1.6 on average (11 too low). The worst was a magnetic solute, too low by a factor of 4.9 in r²SCAN, but within a quarter in three other functionals. The main method differed from 6 less certain values, among them Ru's only two, by a factor of 2.3 on average. We found no measurement for Rh, Ir or a compound.", "host": {"formula": "TiSi", "structure": "FeB type", "space group": "Pnma (62)", "a, b and c in r²SCAN, Å": [6.508, 3.631, 4.991]}, "defects": [{"defect": "N between the sites", "the added resistivity in the dilute limit, in µΩ·cm per at.%, as a mean over directions": {"r²SCAN": 79.9, "PBEsol": 73.2, "RPBE": 76.4, "LAK": 82.9}, "the methods' range, as % of their mean": 12, "that resistivity along each axis, in r²SCAN": {"a": 76.7, "b": 76.7, "c": 86.3}, "that resistivity from the small cell, in r²SCAN": {"relaxed": 83.0}, "the relaxed defect, in r²SCAN": {"nearest atoms' distances from it, Å (and those of their sites in the perfect crystal)": ["1 Ti at 1.94 (1.78)", "1 Ti at 1.95 (1.82)", "2 Si at 2.10 (2.10)", "2 Ti at 2.23 (2.36)"], "largest move of a host atom, Å": 0.17, "swelling of the crystal at a fixed number of sites, Å³, from the stress": 5.7, "Bader charge, e": -1.84, "host atoms' median Bader charges, e": {"Ti": 1.26, "Si": -1.26}}, "search": {"starts": 7, "of which ended in this form": 3, "next lowest ends, in r²SCAN": [{"eV higher, in the small cell": 0.34, "nearest atoms": {"Si": 1, "Ti": 3}, "shortest distance, Å": 1.85}, {"eV higher, in the small cell": 0.37, "nearest atoms": {"Si": 2, "Ti": 2}, "shortest distance, Å": 1.8}, {"eV higher, in the small cell": 0.49, "nearest atoms": {"Si": 1, "Ti": 4}, "shortest distance, Å": 1.87}]}, "doubts": ["Some of these results are doubtful; see the notes after them."], "notes_on_the_results": {"doubts": ["Defects add very much in this crystal, as they do in semimetals. The value is only the slope at vanishing concentration, with the pure, cold crystal's Fermi level. A whole at.% would shift and blur the bands, and may add far less, as it may at room temperature."]}}, {"defect": "N bound to a vacancy on the Ti site", "the added resistivity in the dilute limit, in µΩ·cm per at.%, as a mean over directions": {"r²SCAN": 120.0, "PBEsol": 110.0, "RPBE": 115.0, "LAK": 123.0}, "the methods' range, as % of their mean": 11, "that resistivity along each axis, in r²SCAN": {"a": 120.0, "b": 113.0, "c": 127.0}, "that resistivity from the small cell, in r²SCAN": {"relaxed": 122.0, "with the host's atoms left on their sites": 119.0}, "the relaxed defect, in r²SCAN": {"nearest atoms' distances from it, Å (and those of their sites in the perfect crystal)": ["2 Si at 1.90 (2.09)", "1 Ti at 2.04 (1.98)", "2 Ti at 2.26 (2.39)"], "largest move of a host atom, Å": 0.32, "distance from the site's middle, Å": 1.62, "swelling of the crystal at a fixed number of sites, Å³, from the stress": -1.6, "Bader charge, e": -2.0, "host atoms' median Bader charges, e": {"Ti": 1.26, "Si": -1.26}}, "search": {"starts": 7, "of which ended in this form": 3, "next lowest ends, in r²SCAN": [{"eV higher, in the small cell": 0.27, "nearest atoms": {"Si": 2, "Ti": 3}, "shortest distance, Å": 1.89}, {"eV higher, in the small cell": 0.47, "nearest atoms": {"Si": 2, "Ti": 1}, "shortest distance, Å": 1.77}, {"eV higher, in the small cell": 1.81, "nearest atoms": {"Si": 3, "Ti": 1}, "shortest distance, Å": 1.82}]}, "doubts": ["Some of these results are doubtful; see the notes after them."], "notes_on_the_results": {"doubts": ["Defects add very much in this crystal, as they do in semimetals. The value is only the slope at vanishing concentration, with the pure, cold crystal's Fermi level. A whole at.% would shift and blur the bands, and may add far less, as it may at room temperature."]}}, {"defect": "N bound to a vacancy on the Si site", "the added resistivity in the dilute limit, in µΩ·cm per at.%, as a mean over directions": {"r²SCAN": 45.7, "PBEsol": 44.3, "RPBE": 45.2, "LAK": 46.5}, "the methods' range, as % of their mean": 5, "that resistivity along each axis, in r²SCAN": {"a": 48.0, "b": 43.2, "c": 45.8}, "that resistivity from the small cell, in r²SCAN": {"relaxed": 47.0, "with the host's atoms left on their sites": 31.9}, "the relaxed defect, in r²SCAN": {"nearest atoms' distances from it, Å (and those of their sites in the perfect crystal)": ["1 Ti at 1.90 (1.76)", "2 Ti at 2.17 (2.49)", "2 Ti at 2.24 (2.56)"], "largest move of a host atom, Å": 0.33, "distance from the site's middle, Å": 0.8, "swelling of the crystal at a fixed number of sites, Å³, from the stress": -3.6, "Bader charge, e": -1.64, "host atoms' median Bader charges, e": {"Ti": 1.26, "Si": -1.26}}, "search": {"starts": 7, "of which ended in this form": 7}, "doubts": ["Some of these results are doubtful; see the notes after them."], "notes_on_the_results": {"doubts": ["Defects add very much in this crystal, as they do in semimetals. The value is only the slope at vanishing concentration, with the pure, cold crystal's Fermi level. A whole at.% would shift and blur the bands, and may add far less, as it may at room temperature."]}}], "where it sits": {"about": "Each place's energy over the lowest one's, in eV, with any host atom that it replaces returned to the crystal. Vibrations are left out, and this doesn't say how much dissolves. The energies depend on the host's chemical potentials, and are given at the two outer bounds, where one of its own point defects costs nothing. A compound that forms a second phase first can stop an eV or more short of either. A functional is left out if those defects lack it, or if in it they would form by themselves. A place that is lowest at both bounds is lowest at any composition, and otherwise these don't settle it.", "at the bound that is rich in Ti": {"between the sites": {"r²SCAN": 1.97, "PBEsol": 1.77, "RPBE": 1.88}, "bound to a vacancy on the Ti site": {"r²SCAN": 5.32, "PBEsol": 5.23, "RPBE": 5.02}, "bound to a vacancy on the Si site": {"r²SCAN": 0.0, "PBEsol": 0.0, "RPBE": 0.0}}, "at the bound that is rich in Si": {"between the sites": {"r²SCAN": 0.15, "PBEsol": 0.0, "RPBE": 0.06}, "bound to a vacancy on the Ti site": {"r²SCAN": 0.0, "PBEsol": 0.12, "RPBE": 0.0}, "bound to a vacancy on the Si site": {"r²SCAN": 1.7, "PBEsol": 1.56, "RPBE": 1.38}}, "halfway between those": {"between the sites": {"r²SCAN": 0.21, "PBEsol": 0.1, "RPBE": 0.28}, "bound to a vacancy on the Ti site": {"r²SCAN": 1.81, "PBEsol": 1.89, "RPBE": 1.82}, "bound to a vacancy on the Si site": {"r²SCAN": 0.0, "PBEsol": 0.0, "RPBE": 0.0}}}, "series": ["The resistivity of N between the sites in conductors for wiring (those whose own defects typically add over 60 µΩ·cm per at.%)", "The resistivity of foreign atoms between the sites of TiSi", "The resistivity of N in place of an atom in conductors for wiring (those whose own defects typically add over 60 µΩ·cm per at.%)", "The resistivity of foreign atoms on the Ti site of TiSi", "The resistivity of foreign atoms on the Si site of TiSi"], "structures, in r²SCAN": {"crystal": {"primitive vectors, Å": [[0.0, 3.6313, 0.0], [0.0, 0.0, 4.9906], [6.5078, 0.0, 0.0]], "atoms, Å": ["Ti 4.3989 0.9078 1.8552", "Ti 2.1089 2.7234 3.1354", "Ti 5.3628 2.7234 4.3505", "Ti 1.145 0.9078 0.6401", "Si 3.5399 0.9078 4.2686", "Si 2.9679 2.7234 0.722", "Si 6.2218 2.7234 1.7733", "Si 0.286 0.9078 3.2173"], "supercell, in primitive vectors": [[-3, 2, 0], [3, 2, 0], [0, -2, -2]]}, "N between the sites": {"place in the crystal, Å": [5.874, 0.908, 0.785], "nearest atoms, from there": ["N 0 0 0", "Ti 1.928 0 -0.216", "Ti -1.622 0 1.092", "Si 0.381 1.776 1.053", "Si 0.381 -1.776 1.053", "Ti -0.515 -1.673 -1.384", "Ti -0.515 1.673 -1.384", "Si 0.979 0 2.573", "Si 0.991 0 -2.678", "Si -2.491 0 -1.558", "Si -2.953 1.813 -0.071", "Si -2.953 -1.813 -0.071", "Ti -1.459 3.582 1.074", "Ti 1.79 -3.591 -0.129", "Ti 1.79 3.591 -0.129", "Ti -1.459 -3.582 1.074", "Ti -0.519 1.8 3.551", "Ti -0.519 -1.8 3.551", "Ti 2.749 -1.806 2.323", "Ti 2.749 1.806 2.323", "Si 3.672 -1.833 -0.08", "Si 3.672 1.833 -0.08", "Ti -1.467 0 -3.905", "Ti 2.767 -1.812 -2.629", "Ti 2.767 1.812 -2.629", "Si -2.37 0 3.534"]}, "N bound to a vacancy on the Ti site": {"place in the crystal, Å": [4.399, 0.908, 1.855], "nearest atoms, from there": ["N -1.612 0 -0.116", "Si -1.205 1.6 -1.047", "Si -1.205 -1.6 -1.047", "Si 1.715 1.751 -0.075", "Si 1.715 -1.751 -0.075", "Si -0.755 0 2.469", "Si 2.362 0 1.367", "Si -0.749 0 -2.765", "Ti -2.301 1.655 1.263", "Ti -2.301 -1.655 1.263", "Ti 0.985 -1.835 -2.524", "Ti 0.985 1.835 -2.524", "Ti 0.984 1.834 2.526", "Ti 0.984 -1.834 2.526", "Ti 3.263 0 -1.211", "Ti -3.327 0 -1.218", "Ti 0.001 3.62 -0.014", "Ti 0.001 -3.62 -0.014", "Si 2.404 0 -3.631", "Si -0.88 3.591 2.392", "Si -0.88 -3.591 2.392", "Si -4.261 0 1.415", "Si -1.425 -1.799 3.878", "Si -1.425 1.799 3.878", "Si -0.867 -3.608 -2.562", "Si -0.867 3.608 -2.562"]}, "N bound to a vacancy on the Si site": {"place in the crystal, Å": [3.54, 0.908, 4.269], "nearest atoms, from there": ["N 0.229 0 -0.771", "Ti 1.627 1.572 -0.007", "Ti 1.627 -1.572 -0.007", "Ti -1.241 1.56 -1.078", "Ti -1.241 -1.56 -1.078", "Si -0.588 -1.732 1.461", "Si -0.588 1.732 1.461", "Ti 0.941 0 -2.534", "Ti 0.828 0 2.656", "Ti -2.46 0 1.419", "Si -3.25 0 -1.013", "Si 3.338 0 -1.106", "Si -0.018 3.568 0.018", "Si -0.018 -3.568 0.018", "Si 2.641 -1.806 2.446", "Si 2.641 1.806 2.446", "Si -0.561 1.804 -3.571", "Si -0.561 -1.804 -3.571", "Si 2.711 1.814 -2.53", "Si 2.711 -1.814 -2.53", "Ti 4.088 0 1.335", "Ti -2.389 0 -3.645", "Ti 0.861 3.609 -2.423", "Ti 0.861 -3.609 -2.423", "Ti 0.837 -3.619 2.581", "Ti 0.837 3.619 2.581"]}}, "run_times": ["r²SCAN relaxation of the perfect crystal in our DFT code (8 atoms): 20 s on 8 vCPUs (AMD EPYC).", "r²SCAN relaxations from several starts, without symmetry, in our DFT code, 3 runs (64 to 65 atoms): 1,150 to 2,090 s each on 16 vCPUs (AMD EPYC 9R45, Intel Xeon, Intel Xeon 6975P-C).", "r²SCAN search for lower electronic states in our DFT code, 3 runs (64 to 65 atoms): 721 to 858 s each on 16 vCPUs (Intel Xeon, Intel Xeon 6975P-C).", "PBEsol stresses of the perfect crystal, for its volume, in our DFT code (8 atoms): 35 s on 8 vCPUs (AMD EPYC).", "PBEsol search for lower electronic states in our DFT code, 3 runs (64 to 65 atoms): 221 to 482 s each on 16 vCPUs (AMD EPYC, Intel Xeon).", "RPBE stresses of the perfect crystal, for its volume, in our DFT code (8 atoms): 35 s on 8 vCPUs (AMD EPYC).", "RPBE search for lower electronic states in our DFT code, 3 runs (64 to 65 atoms): 177 to 477 s each on 16 vCPUs (AMD EPYC, Intel Xeon).", "r²SCAN relaxation in our DFT code, 2 runs (192 to 193 atoms): 401 to 838 s each on 16 vCPUs (AMD EPYC, Intel Xeon).", "r²SCAN residual resistivity in our DFT code, 8 runs (64 to 193 atoms): 106 to 700 s each on 16 vCPUs (AMD EPYC, AMD EPYC 9R45, Intel Xeon).", "PBEsol residual resistivity in our DFT code, 3 runs (192 to 193 atoms): 315 to 1,051 s each on 16 vCPUs (AMD EPYC, Intel Xeon, Intel Xeon 6975P-C).", "RPBE residual resistivity in our DFT code, 3 runs (192 to 193 atoms): 270 to 465 s each on 16 vCPUs (AMD EPYC 9R45, Intel Xeon).", "LAK stresses of the perfect crystal, for its volume, in our DFT code (8 atoms): 43 s on 8 vCPUs (AMD EPYC).", "LAK residual resistivity in our DFT code, 3 runs (192 to 193 atoms): 439 to 906 s each on 16 vCPUs (AMD EPYC, Intel Xeon, Intel Xeon 6975P-C).", "r²SCAN single point on the perfect supercell in our DFT code, 2 runs (64 to 192 atoms): 17 to 35 s each on 16 vCPUs (AMD EPYC).", "PBEsol single point on the perfect supercell in our DFT code (192 atoms): 50 s on 16 vCPUs (AMD EPYC).", "RPBE single point on the perfect supercell in our DFT code (192 atoms): 30 s on 16 vCPUs (AMD EPYC).", "r²SCAN stresses of the perfect crystal, for its volume, in our DFT code (8 atoms): 40 s on 8 vCPUs (AMD EPYC).", "relaxation in our DFT code, with no result as it ran out of memory: 153 s on 16 vCPUs (AMD EPYC).", "r²SCAN relaxation in our DFT code (192 atoms): 22 s on one H100."]}